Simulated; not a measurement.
{"formula": "Na2NiCrF7", "space_group": "Imma", "property": "surface energy and band edges", "of": {"face": "(0 1 1)", "terminations": ["F (out of 3 F), with F at 1.27 Å beneath it as cut", "2 F (out of 3 F), with F at 0.23 Å beneath it as cut"]}, "method": {"name": "r²SCAN+U (U = 2.4 eV on Ni and 1 eV on Cr) on a slab, with HSE06 for the band edges that are marked so", "program": "dft", "known_error": "Magnets with a gap are untested, and on ten faces of other crystals ionisation energies were on average 0.8 eV too low in r²SCAN and 0.4 eV off in HSE06, and up to 1.7 and 1.1 too low. No slab in those tests had a U."}, "notes": ["The slab was started in the crystal's magnetic order, and no other was tried at the face.", "The band edges are the crystal's own, and leave out the face's states in the gap, which either side may hold.", "The moments are sizes, for each element's outermost atoms, however deep those lie. Each is within a sphere whose radius is about 0.4 of its atom's shortest bond, so a change in that bond at the face changes the value by that alone.", "The cut shares one plane's atoms unevenly between the two sides, and a face that ends in a whole plane can have very different values.", "The cut breaks 15.5 Na–F (2.21 to 2.76 Å) and 4.4 Ni–F (1.99 Å) bonds per nm², for the two new faces together.", "The slab's two sides differ, so its energy and stress are their means, and any pair of numbers is in the order of the terminations.", "With a U, the d or f electrons at a face may have several states, and no other was sought.", "The slab is bare and stoichiometric. A learned potential (PET-OMat) chose its cut and starting positions, from which r²SCAN+U relaxed it, with its middle held. A reconstruction may have been missed.", "The remaining notes are on the crystal's structure and ground state.", "In our tests on five chlorides and bromides, the gap in r²SCAN with a U was up to 1.5 eV too narrow. We have tested no fluoride, whose gap may be several eV too narrow.", "r²SCAN+U can choose the wrong magnetic order, or give one to a crystal that really has none."], "caution": "The crystal's structure or ground state is in some doubt; see the notes after the results.", "values": {"mean_surface_energy_J_per_m2": 0.6, "ionisation_energy_eV": [8.01, 7.45], "electron_affinity_eV": [4.0, 3.44], "ionisation_energy_hse06_eV": [8.87, 8.32], "electron_affinity_hse06_eV": [3.46, 2.92], "filled_surface_states_above_valence_top_eV": 1.07, "empty_surface_states_below_conduction_bottom_eV": 0.2, "mean_tensile_surface_stress_averaged_over_directions_N_per_m": 0.8, "outer_atoms_move_out_from_slab_middle_A": [{"F": -0.28}, {"F": -0.03}], "moment_within_spheres_of_topmost_atoms_μB": [{"Ni": 1.71, "Cr": 2.29}, {"Ni": 1.74, "Cr": 2.4}], "their_moment_within_spheres_in_the_crystal_μB": [{"Ni": 1.74, "Cr": 2.4}, {"Ni": 1.74, "Cr": 2.4}]}, "structure": {"cell": {"a": 7.161, "b": 10.209, "c": 7.404}, "sites": [["Na", "4a", 0, 0, 0], ["Na", "4c", 0.25, 0.25, 0.25], ["Ni", "4d", 0.25, 0.25, 0.75], ["Cr", "4b", 0, 0, 0.5], ["F", "4e", 0, 0.25, 0.8576], ["F", "8h", 0, 0.0899, 0.2708], ["F", "16j", 0.1989, 0.1156, 0.5615]], "relaxed_in": "r²SCAN+U (U = 2.4 eV on Ni and 1 eV on Cr)", "starting_structure": "a measured one from the Crystallography Open Database", "slab": {"atoms": 66, "thickness_A": 18.0, "surface_cell": {"a": 7.16, "b": 7.25, "gamma": 60.4}}}, "ground_state": {"method": "r²SCAN+U", "program": "dft", "energy_above_hull_meV_per_atom": 2, "magnetic_order": "ferrimagnetic", "kind_of_order_is_decided_in_this_method": false}, "notes_on_the_results": {"notes": ["The remaining notes are on the crystal's structure and ground state.", "The magnetic order is undecided, since the lowest states are too close to rank with confidence."]}, "run_times": {"this_property": ["The learned potential PET-OMat, first guess at the structure, which DFT may not use (22 atoms): 8 s on 4 vCPUs (AMD EPYC).", "The learned potential PET-OMat, screening and relaxations of candidate slabs, 4 runs: from 1.7 min (at most 96 atoms, 1 face) to 8.2 min (at most 96 atoms, 11 faces) on 16 vCPUs, summing to 14 min.", "r²SCAN+U single point, 19 runs (spin-polarised): from 23 s (44 atoms, 4 k-points, cell with vacuum) to 21 min (66 atoms, 64 k-points, cell with vacuum) on 16 vCPUs, summing to 59 min.", "r²SCAN+U single point, 3 runs (22 atoms, 45 k-points, spin-polarised): 42 to 75 s each on 4 vCPUs (Intel Xeon), summing to 3.0 min.", "r²SCAN+U relaxation in a fixed cell, 8 runs (spin-polarised, cell with vacuum): from 73 s (88 atoms, 9 k-points, 5 steps) to 12 min (132 atoms, 6 k-points, 7 steps) on 16 vCPUs, summing to 29 min.", "r²SCAN+U single point with band energies, 4 runs (spin-polarised, cell with vacuum): from 2.1 min (66 atoms, 9 k-points, bands at 13 k-points) to 12 min (132 atoms, 6 k-points, bands at 17 k-points) on 16 vCPUs (Intel Xeon), summing to 21 min.", "r²SCAN+U single point with band energies (22 atoms, 3×3×3 k-mesh, bands at 1 k-point, spin-polarised): 29 s on 4 vCPUs (Intel Xeon).", "HSE06 single point with band energies (22 atoms, 3×3×3 k-mesh, bands at 3 k-points, spin-polarised): 50 s on 16 vCPUs (Intel Xeon).", "HSE06 single point, 4 runs (spin-polarised, cell with vacuum): from 3.6 min (44 atoms, 4 k-points) to 7.0 min (66 atoms, 4 k-points) on 16 vCPUs (Intel Xeon), summing to 21 min.", "Together these used 39 vCPU-hours.", "These runs were for 5 cuts of its faces together."]}}